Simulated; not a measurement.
{"material": "ZnSe/Ge on Ge(110)", "family": "junctions between semiconductors of different families", "design": {"substrate": "Ge", "face": "110", "first": "ZnSe", "second": "Ge"}, "junction": "ZnSe/Ge on Ge(110)", "substrate": "Ge", "face": "110", "method": "VASP. Each layer is strained to the substrate's lattice and relaxed in r²SCAN+rVV10. Its band edges are HSE06's, plus the shift that spin–orbit coupling gives the valence edge in r²SCAN. A superlattice of the two, relaxed in r²SCAN, lines them up. An alloy's conduction edge is the centre of its lowest unfolded valley.", "check_against_measurements": {"summary": "Against 14 measured junctions between families, the barrier for holes missed by 0.38 eV on average and by up to 0.75. Ten have germanium or its tin alloy as one side, six of them from one laboratory, and all ten steps came out too large in size. Only two join a III–V to a II–VI, and both came out about 0.2 eV too small. The other two, with silicon and copper chloride, came out 0.6 eV too small, and silicon-rich layers were left out of these rules after that was seen. Ten were measured on (001), where the offset depends on the interface's make-up, and all were calculated on (110). Barriers for electrons missed by 0.34 on average, their changes were no better than predicting none, and the gaps weren't scored.", "properties": {"barrier for holes": {"bar": "missed, with values 0.38 eV off on average against a bar of 0.34, though its error in a change is 0.17 where predicting no change has 0.49", "least_change_taken_as_resolved": "0.65 eV"}}, "failed": {"barrier for electrons": "an error in a change of 0.34 eV, against a bar of 0.17 and 0.33 for predicting no change"}}, "limits": "The atoms are at rest and the interfaces abrupt. Each layer is taken as coherent and uniform, whether or not it could be grown so. This method's gaps are mostly too small, by up to about 0.3 eV in cubic III–V compounds, 0.5 in cubic II–VI ones and 0.9 in ZnO, so it can close a narrow gap that is really open. Real interfaces between families mix and dope each other, which is left out.", "definition": "A barrier is the step in energy that a carrier meets in passing from the first layer into the second, as the mean of the superlattice's two interfaces. For electrons it is the second layer's conduction edge less the first's, and for holes the first layer's valence edge less the second's.", "barriers_eV": {"HSE06": {"electrons": -0.048, "holes": -1.582}, "HSE06 with spin–orbit coupling": {"electrons": -0.048, "holes": -1.555}}, "alignment_as_calculated": "of type I, with both carriers in the second layer, though its smaller barrier is near enough to zero for the method's error to change the type", "first_layer": {"material": "ZnSe", "cell": "four atoms", "unstrained_a_by_Vegards_law_A": 5.647, "mean_strain_in_plane_percent": 0.05, "strain_along_growth_axis_percent": -0.03, "mean_tensile_stress_in_plane_GPa": 0.1, "mean_bond_lengths_A": {"Zn–Se": 2.446}, "band_gap_eV": {"HSE06": 2.442, "HSE06 with spin–orbit coupling": 2.319}, "HSE06_valleys_above_conduction_edge_eV": {"Γ": [0.0], "L": [1.22, 1.22, 1.22, 1.22], "X": [1.38, 1.38, 1.39], "Δ": [1.51, 1.51, 1.51]}, "r2SCAN_splitting_of_top_two_valence_bands_eV": 0.002, "structure_before_relaxing": {"cell_A": [[3.995, 0.0, 0.0], [0.0, 5.65, 0.0], [0.0, 0.0, 3.992]], "symbols": ["Zn", "Se", "Zn", "Se"], "positions_A": [[0.0, 0.0, 0.998], [0.0, 1.412, 2.994], [1.998, 2.825, 2.994], [1.998, 4.238, 0.998]]}, "structure_after_relaxing": {"cell_A": [[3.995, 0.0, 0.0], [0.0, 5.65, 0.0], [0.0, 0.0, 3.992]], "symbols": ["Zn", "Se", "Zn", "Se"], "positions_A": [[0.0, 0.0, 0.998], [0.0, 1.412, 2.994], [1.998, 2.825, 2.994], [1.998, 4.238, 0.998]]}}, "second_layer": {"material": "Ge", "cell": "four atoms", "unstrained_a_by_Vegards_law_A": 5.65, "mean_strain_in_plane_percent": 0.0, "strain_along_growth_axis_percent": -0.0, "mean_tensile_stress_in_plane_GPa": -0.1, "mean_bond_lengths_A": {"Ge–Ge": 2.447}, "band_gap_eV": {"HSE06": 0.812, "HSE06 with spin–orbit coupling": 0.716}, "HSE06_valleys_above_conduction_edge_eV": {"L": [-0.0, -0.0, 0.0, 0.0], "Γ": [0.09], "Δ": [0.24, 0.24, 0.24], "X": [0.44, 0.44, 0.44]}, "r2SCAN_splitting_of_top_two_valence_bands_eV": 0.0, "structure_before_relaxing": {"cell_A": [[3.995, 0.0, 0.0], [0.0, 5.65, 0.0], [0.0, 0.0, 3.995]], "symbols": ["Ge", "Ge", "Ge", "Ge"], "positions_A": [[0.0, 0.0, 0.999], [0.0, 1.412, 2.996], [1.998, 2.825, 2.996], [1.998, 4.238, 0.999]]}, "structure_after_relaxing": {"cell_A": [[3.995, 0.0, 0.0], [0.0, 5.65, 0.0], [0.0, 0.0, 3.995]], "symbols": ["Ge", "Ge", "Ge", "Ge"], "positions_A": [[0.0, 0.0, 0.999], [0.0, 1.412, 2.996], [1.998, 2.825, 2.996], [1.998, 4.238, 0.999]]}}, "superlattice_before_relaxing": {"cell_A": [[3.995, 0.0, 0.0], [0.0, 5.65, 0.0], [0.0, 0.0, 31.948]], "symbols": ["Zn", "Se", "Zn", "Se", "Zn", "Se", "Zn", "Se", "Zn", "Se", "Zn", "Se", "Zn", "Se", "Zn", "Se", "Ge", "Ge", "Ge", "Ge", "Ge", "Ge", "Ge", "Ge", "Ge", "Ge", "Ge", "Ge", "Ge", "Ge", "Ge", "Ge"], "positions_A": [[3.995, 0.0, 0.998], [3.995, 1.412, 2.994], [1.998, 2.825, 2.994], [1.998, 4.238, 0.998], [3.995, 0.0, 4.99], [3.995, 1.412, 6.986], [1.998, 2.825, 6.986], [1.998, 4.238, 4.99], [3.995, 0.0, 8.981], [3.995, 1.412, 10.977], [1.998, 2.825, 10.977], [1.998, 4.238, 8.981], [3.995, 0.0, 12.973], [3.995, 1.412, 14.969], [1.998, 2.825, 14.969], [1.998, 4.238, 12.973], [3.995, 0.0, 16.966], [3.995, 1.412, 18.963], [1.998, 2.825, 18.963], [1.998, 4.238, 16.966], [3.995, 0.0, 20.961], [3.995, 1.412, 22.959], [1.998, 2.825, 22.959], [1.998, 4.238, 20.961], [3.995, 0.0, 24.956], [3.995, 1.412, 26.954], [1.998, 2.825, 26.954], [1.998, 4.238, 24.956], [3.995, 0.0, 28.951], [3.995, 1.412, 30.949], [1.998, 2.825, 30.949], [1.998, 4.238, 28.951]]}, "superlattice_after_relaxing": {"cell_A": [[3.995, 0.0, 0.0], [0.0, 5.65, 0.0], [0.0, 0.0, 31.948]], "symbols": ["Zn", "Se", "Zn", "Se", "Zn", "Se", "Zn", "Se", "Zn", "Se", "Zn", "Se", "Zn", "Se", "Zn", "Se", "Ge", "Ge", "Ge", "Ge", "Ge", "Ge", "Ge", "Ge", "Ge", "Ge", "Ge", "Ge", "Ge", "Ge", "Ge", "Ge"], "positions_A": [[3.994, -0.022, 0.938], [3.994, 1.259, 3.034], [1.996, 2.657, 3.001], [1.996, 4.144, 1.025], [3.994, -0.152, 5.017], [3.995, 1.267, 7.001], [1.997, 2.675, 6.977], [1.997, 4.09, 4.984], [3.995, -0.149, 8.99], [3.996, 1.265, 10.983], [1.998, 2.673, 10.948], [1.998, 4.092, 8.964], [3.997, -0.168, 12.966], [3.996, 1.319, 14.942], [1.999, 2.803, 15.029], [1.999, 4.084, 12.932], [3.996, 0.029, 17.069], [3.996, 1.587, 18.961], [1.998, 2.997, 18.975], [1.999, 4.285, 16.905], [3.996, 0.151, 20.951], [3.995, 1.566, 22.948], [1.998, 2.978, 22.971], [1.998, 4.389, 20.978], [3.995, 0.153, 24.943], [3.995, 1.564, 26.937], [1.997, 2.976, 26.964], [1.998, 4.391, 24.967], [3.995, 0.172, 28.94], [3.994, 1.46, 31.01], [1.997, 2.854, 30.846], [1.997, 4.412, 28.954]]}, "run_times": ["r²SCAN+rVV10 relaxation of a strained layer in VASP, 2 runs (4 atoms): 65 to 89 s each on 16 vCPUs (AMD EPYC, Intel Xeon).", "r²SCAN and HSE06 levels of a strained layer in VASP, 2 runs (4 atoms): 162 to 246 s each on 16 vCPUs (AMD EPYC, Intel Xeon).", "r²SCAN levels of a strained layer, without and with spin–orbit coupling, in VASP, 2 runs (4 atoms): 37 to 62 s each on 16 vCPUs (Intel Xeon).", "r²SCAN relaxation of the superlattice in VASP (32 atoms): 1,242 s on 16 vCPUs (Intel Xeon)."]}